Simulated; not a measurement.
{"material": "amorphous SiO₂/largely crystalline HfO₂ with an oxide layer of 50% Ti and 50% U", "family": "dipole layers between amorphous silica and largely crystalline hafnia", "design": {"dopant": "U", "codopant": "Ti", "share": 50}, "added_cations_1e14_per_cm2": {"Ti": 3.63, "U": 3.63}, "method": "Learned potentials made this structure. NEP89 quenched the two films, and PET-MAD relaxed them, and then, with every mass set to 25 u, melted the middle of the stack at 5000 K, held it at 3200 K for 4.5 ps, cooled it to 1400 K in 9 ps and then to 100 K, and relaxed it. r²SCAN at 500 eV (PAW, Γ point, dipole correction) then relaxed it for up to 12 steps, towards 0.12 eV/Å. Atoms tagged 0 stayed where the potentials put them, and those tagged 2 moved as one body. The undoped stacks' and crystalline oxides' values were calculated beforehand in the DFT code, with the same PAW files. A threshold shift is the vacuum step of a blank, which is the same stack with a layer of HfO₂, less this stack's.", "check_against_measurements": "This method missed its check: for six elements, differences between mean shifts were 0.32 V off, where 0.25 was allowed and predicting no change gives 0.44. That supports a large change's direction, and not its size. The other quantities are unchecked. Measured with Ti alone, in other stacks: about +0.25 V for 1 nm of its oxide (Maeng et al., Applied Physics Letters 96, 082905, 2010). No measured shift was compared for U.", "limits": "There is no silicon channel, gate metal or fixed charge, and the layer was put at the interface by hand. The potentials have no explicit long-range electrostatics. PET-MAD's energies favour large dipoles more than r²SCAN's do, so it probably exaggerates differences between layers. The slab's free faces can set its gap. The melt's height is fixed by an assumed volume for each oxide, which the added thickness mostly repeats.", "note": "This is one small glass. Its step scatters from glass to glass by 0.6 to 1.2 V, depending on the layer, so only the mean of many is a prediction. A state's shares are as the DFT code divides it among the atoms, and another division would give other shares.", "zero_of_the_shifts": "The blank only adds HfO₂ to HfO₂, which should shift nothing, yet its vacuum step lies 0.26 ± 0.05 V from that of the stack with no layer, for an unknown cause. So the zero of these shifts is unsure by about that much, and those from the blank were mostly more negative than the measured ones. This layer's mean shift is negative from the blank and positive from the stack with no layer, so the calculation doesn't show which way it moves a threshold.", "threshold_shift_of_all_cells_V": {"mean": -0.193, "standard_error": 0.068, "cells": 116, "mean_from_the_stack_with_no_layer": 0.072}, "r2SCAN": {"vacuum_step_hafnia_less_silica_eV": -0.349, "slab_gap_eV": 1.108, "highest_filled_state_shares": {"Si": 0.0, "O": 0.95, "Hf": 0.05, "U": 0.0, "Ti": 0.0}, "lowest_empty_state_shares": {"Si": 0.0, "O": 0.1, "Hf": 0.0, "U": 0.89, "Ti": 0.01}, "threshold_shift_V": -1.267, "largest_force_left_eV_per_angstrom": 0.202, "dopants": {"Ti": {"effective_coordination_number": 4.47, "oxygen_bond_angstrom": 1.868, "share_of_its_oxygens_on_Si": 0.22, "share_of_its_oxygens_on_Hf": 0.44}, "U": {"effective_coordination_number": 4.77, "oxygen_bond_angstrom": 2.038, "share_of_its_oxygens_on_Si": 0.0, "share_of_its_oxygens_on_Hf": 0.44}}, "Si_O_Si_bridges": 46, "oxygens_on_one_Si": 4, "O_O_bonds": 0}, "structure_from_the_learned_potentials": {"cell_angstrom": [10.5, 10.5, 30.0], "elements": "Si O Si O O O O O O Si O O O O Si Si O Si O Si O O O O Si O Si Si O O Si O O Si Si Si O O O Si O Si O O O Si Si Si Si O O O O O O O O O O O Si Si O O Si O O Si O O O O Hf O O O O O O O O O O O Hf Hf Hf O Hf O O O O O Hf Hf O O Hf O Hf O O O Hf O O O O Hf Hf O O Hf O O O O Hf Hf O O Hf Hf O O Hf O O Hf O O O Hf Hf O O O Hf O Hf O Hf O U U O O O O O Ti O O Ti O Ti O U O U O O O O O O Ti O O O O", "tags": "1110101011001010111000011000011000001001101011011110011011100010000111001111212221121112122211122121222212112221222121112112111221111221122122221111111111111111111111111111", "positions_angstrom": [[5.07, 9.79, 11.777], [10.031, 1.283, 10.389], [1.309, 8.474, 10.904], [9.895, 1.526, 6.359], [5.978, 3.005, 12.518], [2.95, 8.216, 5.637], [4.136, 9.083, 12.84], [3.954, 6.67, 9.062], [0.436, 1.601, 12.836], [9.564, 1.315, 11.965], [7.539, 0.433, 5.591], [5.524, 9.154, 5.562], [1.24, 7.132, 11.863], [8.316, 4.594, 8.003], [7.925, 9.371, 11.637], [4.426, 3.384, 8.885], [2.748, 0.61, 13.458], [7.207, 4.574, 9.16], [1.982, 1.617, 10.849], [0.412, 2.685, 6.902], [1.203, 8.597, 7.548], [1.874, 0.763, 8.526], [1.94, 2.366, 6.486], [7.304, 6.018, 9.918], [8.203, 6.204, 11.266], [10.326, 4.081, 6.337], [7.068, 9.426, 6.032], [8.041, 10.284, 8.632], [0.317, 2.795, 8.531], [5.076, 8.944, 10.355], [1.739, 0.744, 12.246], [9.375, 7.399, 7.582], [2.1, 6.208, 7.131], [9.219, 7.242, 5.965], [4.06, 9.236, 6.292], [2.875, 1.327, 7.336], [1.202, 9.771, 11.82], [3.12, 4.274, 8.556], [8.546, 5.795, 5.64], [7.386, 3.524, 11.926], [6.558, 9.701, 12.382], [1.636, 7.568, 6.358], [8.242, 7.776, 11.642], [5.764, 4.244, 8.532], [7.47, 3.45, 10.301], [4.563, 2.462, 11.916], [8.265, 1.59, 6.468], [4.032, 8.294, 9.31], [0.805, 5.686, 11.142], [4.413, 3.151, 10.467], [7.72, 9.975, 10.144], [0.289, 7.352, 5.432], [3.415, 0.221, 6.293], [9.713, 5.673, 10.997], [2.594, 8.63, 9.976], [9.588, 9.929, 8.296], [8.55, 2.488, 12.396], [4.687, 0.867, 11.591], [9.035, 10.327, 12.337], [7.849, 1.303, 8.046], [10.303, 8.498, 8.346], [2.657, 5.803, 8.606], [1.451, 5.81, 9.678], [7.112, 9.356, 7.664], [8.732, 4.411, 6.459], [4.313, 8.902, 7.843], [8.168, 8.371, 5.431], [0.918, 1.638, 9.565], [2.68, 7.711, 14.165], [0.036, 8.248, 9.924], [4.19, 2.051, 7.982], [7.878, 3.098, 5.966], [5.041, 8.283, 17.383], [10.271, 4.239, 14.097], [9.153, 0.423, 18.876], [9.774, 6.354, 15.655], [0.782, 4.157, 24.568], [2.803, 5.207, 18.838], [4.284, 4.157, 24.568], [0.783, 9.406, 24.569], [9.535, 1.748, 22.559], [6.575, 3.833, 18.373], [4.126, 5.633, 20.942], [7.783, 9.405, 24.568], [10.412, 9.214, 19.343], [2.97, 5.155, 16.803], [6.137, 4.545, 20.162], [4.285, 9.405, 24.568], [2.597, 7.092, 20.101], [6.034, 9.723, 22.749], [6.032, 1.75, 22.559], [9.535, 9.722, 22.748], [9.031, 8.093, 20.123], [9.541, 8.386, 17.431], [9.753, 5.567, 20.244], [2.533, 8.255, 24.139], [4.28, 6.965, 24.506], [4.482, 3.982, 16.56], [9.534, 3.006, 24.141], [7.819, 2.002, 15.53], [4.284, 5.59, 23.038], [7.786, 4.156, 24.569], [7.786, 6.964, 24.509], [4.285, 1.716, 24.516], [7.484, 7.373, 19.041], [2.533, 4.474, 22.75], [7.555, 7.887, 14.264], [9.268, 2.744, 17.47], [9.534, 4.47, 22.746], [6.034, 3.005, 24.142], [9.534, 8.254, 24.14], [7.696, 0.465, 20.987], [0.784, 6.964, 24.513], [4.285, 0.343, 23.043], [2.528, 7.001, 22.555], [0.978, 2.363, 15.474], [0.784, 1.715, 24.514], [9.633, 0.192, 16.138], [6.12, 5.09, 16.977], [2.334, 0.463, 19.976], [2.536, 1.753, 22.561], [1.661, 6.933, 16.416], [9.214, 1.853, 20.455], [2.534, 3.007, 24.143], [0.462, 0.532, 20.806], [1.676, 8.919, 20.343], [2.806, 3.985, 20.447], [6.035, 4.473, 22.751], [6.035, 6.998, 22.557], [5.984, 1.393, 20.408], [7.778, 5.707, 20.821], [1.189, 5.479, 20.962], [6.334, 8.898, 18.823], [7.785, 0.34, 23.041], [0.783, 5.592, 23.039], [1.377, 0.062, 18.166], [4.687, 3.123, 20.462], [7.784, 1.714, 24.511], [0.785, 0.343, 23.042], [4.47, 6.492, 16.603], [7.786, 5.59, 23.039], [9.537, 6.998, 22.557], [6.034, 8.255, 24.139], [2.535, 9.726, 22.752], [9.533, 3.612, 15.77], [1.016, 6.813, 14.418], [4.358, 9.439, 15.865], [7.014, 7.168, 16.95], [3.351, 2.977, 12.912], [7.773, 4.598, 15.838], [10.342, 8.3, 14.197], [1.744, 3.512, 13.671], [2.274, 4.872, 14.742], [7.416, 2.92, 20.578], [3.281, 9.522, 14.444], [2.22, 2.362, 19.554], [0.88, 0.637, 16.384], [7.628, 5.096, 12.342], [8.508, 8.287, 15.713], [6.318, 1.152, 18.42], [7.885, 0.993, 17.182], [1.694, 9.94, 15.457], [1.35, 4.548, 12.13], [4.22, 0.379, 20.798], [0.726, 7.041, 19.041], [3.653, 8.053, 18.773], [7.118, 9.757, 16.344], [0.103, 6.308, 17.416], [9.008, 5.862, 18.393], [9.968, 3.645, 20.059], [5.891, 6.138, 18.903], [0.736, 4.664, 17.11]]}, "structure_after_r2SCAN": {"cell_angstrom": [10.5, 10.5, 30.0], "elements": "Si O Si O O O O O O Si O O O O Si Si O Si O Si O O O O Si O Si Si O O Si O O Si Si Si O O O Si O Si O O O Si Si Si Si O O O O O O O O O O O Si Si O O Si O O Si O O O O Hf O O O O O O O O O O O Hf Hf Hf O Hf O O O O O Hf Hf O O Hf O Hf O O O Hf O O O O Hf Hf O O Hf O O O O Hf Hf O O Hf Hf O O Hf O O Hf O O O Hf Hf O O O Hf O Hf O Hf O U U O O O O O Ti O O Ti O Ti O U O U O O O O O O Ti O O O O", "tags": "1110101011001010111000011000011000001001101011011110011011100010000111001111212221121112122211122121222212112221222121112112111221111221122122221111111111111111111111111111", "positions_angstrom": [[5.041, 9.727, 11.825], [10.038, 1.288, 10.401], [1.301, 8.489, 10.905], [9.895, 1.526, 6.359], [5.984, 2.947, 12.502], [2.95, 8.216, 5.637], [4.13, 8.994, 12.896], [3.954, 6.67, 9.062], [0.465, 1.605, 12.849], [9.581, 1.312, 11.977], [7.539, 0.433, 5.591], [5.524, 9.154, 5.562], [1.211, 7.133, 11.838], [8.316, 4.594, 8.003], [7.91, 9.382, 11.646], [4.426, 3.384, 8.885], [2.706, 0.523, 13.55], [7.204, 4.57, 9.156], [1.983, 1.587, 10.86], [0.412, 2.685, 6.902], [1.203, 8.597, 7.548], [1.874, 0.763, 8.526], [1.94, 2.366, 6.486], [7.262, 6.018, 9.912], [8.148, 6.211, 11.262], [10.326, 4.081, 6.337], [7.068, 9.426, 6.032], [8.041, 10.284, 8.632], [0.317, 2.795, 8.531], [5.064, 8.9, 10.391], [1.772, 0.723, 12.281], [9.375, 7.399, 7.582], [2.1, 6.208, 7.131], [9.219, 7.242, 5.965], [4.06, 9.236, 6.292], [2.875, 1.327, 7.336], [1.199, 9.768, 11.84], [3.12, 4.274, 8.556], [8.546, 5.795, 5.64], [7.385, 3.505, 11.916], [6.546, 9.709, 12.398], [1.636, 7.568, 6.358], [8.202, 7.78, 11.642], [5.764, 4.244, 8.532], [7.478, 3.448, 10.294], [4.568, 2.399, 11.893], [8.265, 1.59, 6.468], [4.027, 8.292, 9.314], [0.747, 5.761, 11.049], [4.442, 3.098, 10.449], [7.715, 9.976, 10.147], [0.289, 7.352, 5.432], [3.415, 0.221, 6.293], [9.661, 5.692, 10.975], [2.586, 8.635, 9.974], [9.588, 9.929, 8.296], [8.561, 2.486, 12.39], [4.635, 0.796, 11.612], [9.034, 10.329, 12.337], [7.849, 1.303, 8.046], [10.303, 8.498, 8.346], [2.657, 5.803, 8.606], [1.392, 5.858, 9.595], [7.112, 9.356, 7.664], [8.732, 4.411, 6.459], [4.313, 8.902, 7.843], [8.168, 8.371, 5.431], [0.923, 1.632, 9.571], [2.498, 7.599, 14.17], [0.025, 8.269, 9.926], [4.19, 2.051, 7.982], [7.878, 3.098, 5.966], [4.83, 7.901, 17.425], [10.404, 3.921, 14.128], [9.028, 0.031, 18.83], [9.614, 6.18, 15.604], [0.664, 3.576, 24.565], [2.661, 4.667, 18.783], [4.165, 3.576, 24.565], [0.665, 8.825, 24.566], [9.417, 1.167, 22.556], [6.36, 3.237, 18.133], [4.004, 5.072, 20.896], [7.665, 8.824, 24.565], [10.185, 8.755, 19.481], [2.811, 4.827, 16.761], [6.047, 3.974, 20.022], [4.166, 8.825, 24.565], [2.435, 6.555, 20.165], [5.916, 9.142, 22.746], [5.914, 1.169, 22.556], [9.416, 9.142, 22.745], [8.862, 7.505, 20.198], [9.174, 7.838, 17.659], [9.611, 5.051, 20.256], [2.414, 7.674, 24.136], [4.162, 6.385, 24.503], [4.292, 3.636, 16.392], [9.416, 2.425, 24.138], [7.988, 1.567, 15.493], [4.166, 5.01, 23.035], [7.667, 3.575, 24.566], [7.668, 6.383, 24.506], [4.167, 1.135, 24.512], [7.431, 6.95, 18.891], [2.415, 3.894, 22.747], [7.394, 7.772, 14.226], [8.884, 2.396, 17.61], [9.416, 3.889, 22.743], [5.916, 2.424, 24.139], [9.416, 7.674, 24.137], [7.595, -0.077, 20.98], [0.665, 6.383, 24.51], [4.167, -0.237, 23.04], [2.41, 6.42, 22.552], [0.462, 1.846, 15.916], [0.666, 1.134, 24.511], [9.411, -0.517, 16.23], [5.967, 4.673, 16.858], [2.215, -0.136, 20.037], [2.417, 1.172, 22.557], [1.496, 6.666, 16.444], [9.107, 1.345, 20.454], [2.415, 2.426, 24.14], [0.303, -0.02, 20.802], [1.469, 8.348, 20.434], [2.692, 3.441, 20.395], [5.917, 3.892, 22.747], [5.916, 6.418, 22.554], [5.848, 0.811, 20.477], [7.654, 5.048, 20.819], [1.079, 4.94, 20.938], [6.173, 8.39, 18.835], [7.667, -0.24, 23.038], [0.665, 5.012, 23.036], [1.205, -0.607, 18.254], [4.587, 2.573, 20.391], [7.665, 1.133, 24.508], [0.667, -0.238, 23.039], [4.321, 6.123, 16.615], [7.668, 5.009, 23.036], [9.419, 6.417, 22.554], [5.915, 7.675, 24.136], [2.416, 9.146, 22.748], [9.458, 3.227, 15.842], [0.859, 6.654, 14.481], [4.176, 9.149, 15.951], [6.833, 6.831, 16.796], [3.32, 2.891, 12.828], [7.715, 4.206, 15.772], [10.202, 8.114, 14.185], [1.668, 3.571, 13.408], [2.234, 4.795, 14.634], [7.275, 2.34, 20.381], [3.18, 9.368, 14.482], [2.121, 1.753, 19.572], [0.601, 0.071, 16.591], [7.6, 5.085, 12.336], [8.299, 8.108, 15.73], [6.046, 0.527, 18.449], [7.546, 0.813, 17.252], [1.556, 9.693, 15.468], [1.339, 4.564, 11.94], [4.099, -0.208, 20.817], [0.576, 6.524, 19.052], [3.483, 7.582, 18.833], [6.883, 9.59, 16.336], [-0.141, 6.006, 17.444], [8.877, 5.285, 18.354], [9.871, 3.133, 20.083], [5.902, 5.59, 18.775], [0.567, 4.364, 16.958]]}, "run_times": ["melt and quench of 2 cells with the learned potential PET-MAD, 64 runs (172 atoms): 2,239 to 7,518 s each on 4 vCPUs (AMD EPYC, Intel Xeon).", "r²SCAN relaxation, 127 runs (172 atoms): 419 to 7,161 s each on 16 vCPUs (AMD EPYC, Intel Xeon).", "HSE06 single point, 3 runs (172 atoms): 728 to 854 s each on 16 vCPUs (AMD EPYC)."]}